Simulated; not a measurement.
{"formula": "SrCu4Ga2", "space_group": "I4/mcm", "property": "optical response and colour of a metal", "method": {"name": "r²SCAN", "program": "dft", "known_error": "In our tests on 21 metals, its reflectance near 633 nm missed the measured one by 4 percentage points in the median, but by 19 to 28 in copper, TiN and AuAl₂, and in an earlier test by 38 in VN."}, "notes": ["The spectrum is that of independent particles, without local fields or spin–orbit coupling. The free electrons' damping isn't calculated, but taken as 0.1 eV. The transitions between bands are smeared by 0.1 eV, and their lifetimes, which would smooth peaks and dips, are left out.", "A reflectance is a flat surface's at normal incidence, and the colour is that of its mirror reflection in daylight. They and ε are means over polarisations. The film is free-standing and has that mean ε, and the sunlight is AM1.5G. The sphere is far smaller than the wavelength, and a value for a range is a mean over photon energy. The dip is the lowest clear local minimum from 390 to 750 nm, and its place is only rough.", "r²SCAN puts the filled d bands of Cu too high, so any transitions from them begin too low, in a true metal by some tenths of an eV.", "The lowest plasmon is taken as the first energy at which ε₁ rises through zero with an ε₂ under 2, or under 5 if that zero is sharp. The strongest peak of energy loss can lie far higher."], "values": {"unscreened_plasma_energy_of_free_electrons_eV": 5.23, "least_unscreened_plasma_energy_over_polarisations_eV": 4.79, "polarisation_of_plasmon_and_onset": "along c", "lowest_plasmon_eV": 2.1, "interband_onset_eV": null, "width_of_clear_window_above_plasmon_eV": 0.0, "reflectance_percent": {"450 nm": 45, "550 nm": 45, "633 nm": 61, "650 nm": 66}, "permittivity_at_633_nm": {"ε1": -6.3, "ε2": 8.4}, "dip_in_reflectance": {"wavelength_nm": 560, "reflectance_percent": 44}, "interband_ε2": {"0.5 eV": 70, "0.75 eV": 32, "1 eV": 26, "1.25 eV": 19, "1.5 eV": 13, "2 eV": 8.0, "3 eV": 12, "5 eV": 5.3}, "plasmonic_quality_−ε1/ε2_at_633_nm": 0.75, "colour_CIELAB": {"L*": 74, "a*": 7, "b*": 2, "C*": 8}, "sunlight_absorbed_by_an_opaque_piece_percent": 34, "daylight_through_a_10_nm_film_percent": 45, "width_of_hyperbolic_range_eV": 0.0, "absorption_of_a_small_sphere_in_water_um2_per_um3": {"400 to 700 nm": 25, "700 to 1350 nm": 4.6}, "mean_interband_ε2_from_800_to_2500_nm": 27}, "structure": {"cell": {"a": 7.789, "c": 7.464}, "sites": [["Sr", "4a", 0, 0, 0.25], ["Cu", "16l", 0.1383, 0.6383, 0.1624], ["Ga", "8h", 0.3415, 0.8415, 0]], "relaxed_in": "r²SCAN", "starting_structure": "a calculated one from the Alexandria database"}, "ground_state": {"method": "r²SCAN", "program": "dft", "energy_above_hull_meV_per_atom": 30, "magnetic_order": "none"}, "notes_on_the_results": {"notes": ["The free electrons' plasma energy is 5.23 eV (4.8 across c and 6.0 along c). The plasmon is given for light polarised along c, where the crystal conducts best. With the transitions between bands, the lowest plasmon lies at 2.10 eV, where that polarisation's ε₁ rises through zero and ε₂, with the free electrons' part, is 3.1. With such a loss a zero counts only if its width is under a fifth of its energy, and this one's width is 0.23 eV, which depends on the assumed damping. By axis, the lowest plasmons are: none under 8 eV (a zero at 3.17 eV is too damped) across c and 2.10 eV along c.", "Up to 8 eV, the mean ε₂ of the transitions between bands has a local peak of 13 at 2.9 eV. For light polarised along c, the ε₂ of the transitions between bands is already over 1 at 0.3 eV, the lowest energy that is looked at, so no onset is given. It is over 1 at the plasmon, so no clear window, in which it would stay under 1, opens there.", "Between 0.5 and 5 eV, a small sphere of it in water absorbs with its most prominent peak at 1.97 eV, where its cross-section for each volume is 35 μm² per μm³ and ε is −3.4 + 2.9i for the polarisation that absorbs most. By 5 eV that cross-section has risen further, to 95. The sphere's plasmon needs ε₁ near −3.5 and a small ε₂.", "From 2.10 eV to 2.91 eV, ε₁ is negative for one polarisation and positive for another, and that is the widest of several such stretches. But to count as hyperbolic it has to be larger in size than ε₂ in both, and no such range is 0.05 eV wide. Within that stretch it comes nearest at 2.17 eV, where ε is −5.7 + 10i across c and 2.0 + 3.5i along c."]}, "run_times": {"this_property": ["r²SCAN single point with independent-particle optics (14 atoms, 256 k-points, 192 bands, k·p interpolation between the k-points): 2.9 min on 4 vCPUs (AMD EPYC)."]}}